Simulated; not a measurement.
{"formula": "TlTi2Br6", "space_group": "C2/m", "property": "band gap", "method": {"name": "HSE06, without phonons or spin–orbit coupling, but for the values that name the coupling", "program": "dft", "known_error": "In our tests on 44 magnetic insulators of 3d metals, HSE06 missed the measured gap, mostly an edge of absorption, by 0.7 eV on average, and was usually too wide."}, "notes": ["The least direct gap is taken within one spin.", "HSE06 can hold up moments and open a false gap in a compound that is really a metal, as many with one d electron or a mixed valence are.", "That is with the moments along c, and is only an estimate, since a magnet's band edges may be other states in the two methods.", "Coordinates of k are in the reciprocal axes of the conventional cell.", "The remaining notes are on the crystal's structure and ground state.", "r²SCAN+U+rVV10 can choose the wrong magnetic order, or give one to a crystal that really has none.", "With a U, an order of the d orbitals can distort a crystal far more than it really does."], "caution": "The crystal's structure or ground state is in some doubt; see the notes after the results.", "values": {"band_gap_eV": 0.78, "gap_type": "indirect, but nearly direct", "valence_top_at": "zone-boundary point k = (0.5, 0.5, −0.5)", "conduction_bottom_at": "Γ", "least_direct_gap_eV": 0.81, "least_direct_gap_at": "Γ", "band_gap_with_spin_orbit_eV": 0.78, "sizes_of_the_largest_moments_within_atomic_spheres_μB": {"Ti": 1.24}}, "structure": {"cell": {"a": 6.79, "b": 11.472, "c": 7.412, "beta": 90.59}, "sites": [["Tl", "2a", 0, 0, 0], ["Ti", "4h", 0, 0.3416, 0.5], ["Br", "4i", 0.3735, 0, 0.7236], ["Br", "8j", 0.1724, 0.1767, 0.3029]], "relaxed_in": "r²SCAN+U+rVV10 (U = 1.4 eV on Ti)", "starting_structure": "a calculated one from the Alexandria database"}, "ground_state": {"method": "r²SCAN+U+rVV10", "program": "dft", "energy_above_hull_meV_per_atom": 32, "band_gap_eV": 0.38, "band_gap_with_spin_orbit_eV": 0.37, "magnetic_order": "ferromagnetic", "kind_of_order_is_decided_in_this_method": false}, "notes_on_the_results": {"notes": ["Both edges belong to the majority spin.", "Spin–orbit coupling doesn't change the gap in r²SCAN+U+rVV10 on this structure, and so is taken not to change HSE06's.", "The coupling changes the ground state's gap by at most a third, and on average narrows its direct gaps by under a third of the least one, so the bands are taken not to be inverted by it.", "The remaining notes are on the crystal's structure and ground state.", "The crystal's relaxation began in space group P-31m with 9 atoms in the primitive cell, and didn't keep that symmetry.", "The magnetic order is undecided, since the lowest states are too close to rank with confidence."]}, "run_times": {"this_property": ["HSE06 single point with band energies, 2 runs (9 atoms, 30 k-points, bands at 5 k-points, spin-polarised): 35 to 72 s each on 16 vCPUs (Intel Xeon).", "PBEsol+U single point, 2 runs (9 atoms, 12 k-points, spin-polarised): 11 to 13 s each on 4 vCPUs (Intel Xeon).", "PBEsol+U search for the lowest filling of the orbitals (9 atoms, 12 k-points, spin-polarised, light settings): 3.0 min on 4 vCPUs (Intel Xeon).", "Together these used 42 vCPU-minutes."]}}